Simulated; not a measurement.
{"formula": "FeRhAl2", "space_group": "P4/mmm", "property": "relaxed structure and formation energy", "method": {"name": "r²SCAN", "program": "dft", "known_error": "On magnetic metals in our tests, it missed measured formation enthalpies by 0.08 eV per atom and volumes by 2% on average. Its competing phases and elements may have used any of our builds. Put on one zero, their energies agreed within 0.13 meV per atom in nine of ten, but about one magnetic run in fifty ended in another state."}, "notes": ["A learned potential took the relaxation's first steps, and DFT finished it. No distortion of lower symmetry was looked for, except any that an order of spins or orbitals brings, so the crystal may be unstable against one.", "The hull is built from a list of measured and predicted phases of these elements, in the same method. Most of those were relaxed by a learned potential and then loosely by DFT, which in a few left the potential's cell as it was.", "In our tests the cohesive energies of 22 transition metals missed by 0.4 eV per atom on average, and a compound carries its elements' errors in proportion.", "The states at the Fermi level are averaged over about 0.1 eV.", "The formation energy is relative to ferromagnetic bcc Fe, fcc Rh and fcc Al.", "r²SCAN puts the magnetic metals Cr, Fe and Co too low in energy beside many of their compounds, so one that has been made can seem unstable, most of all where that element is among its competing phases. In our tests, the formation energies of CoSb, Co₂P, Zr₂Co, HfCo₂, FeGe, FeSi and Cr₃Si lay about 0.1 to 0.2 eV per atom above measured ones, but those of Pt's alloys with Cr or Fe (CrPt₃, FePt, FePt₃ and Fe₃Pt) lay about as far below.", "r²SCAN can give a metal moments that are too large, or that the real one lacks, and can choose the wrong order."], "values": {"formation_energy_eV_per_atom": -0.662, "energy_above_hull_meV_per_atom": 45, "cohesive_energy_eV_per_atom": 4.98, "band_gap_eV": 0.0, "states_at_fermi_level_per_eV_per_atom": 0.4, "unenhanced_sommerfeld_coefficient_mJ_per_K2_per_mol_of_atoms": 0.95, "density_g_per_cm3": 6.84, "volume_Å3_per_atom": 12.9, "magnetic_order": "antiferromagnetic", "kind_of_order_is_decided_in_this_method": true, "net_moment_μB_per_formula_unit": 0.0, "dimensions_of_bonding": 3, "is_polar": false, "nearest_neighbours_Å": {"Fe–Al": 2.56, "Rh–Al": 2.56}, "neighbours": {"Fe": "8 Al at 2.56 Å, 2 Fe at 2.85 Å and 4 Rh at 3.01 Å", "Rh": "8 Al at 2.56 Å, 2 Rh at 2.85 Å and 4 Fe at 3.01 Å", "Al": "4 Fe at 2.56 Å, 4 Rh at 2.56 Å and 6 Al (2 at 2.85 and 4 at 3.01 Å)"}, "lowest_mixture_of_other_formulas": [{"formula": "Fe2Al", "space_group": "P-3m1", "share_of_atoms": 0.375, "formation_energy_eV_per_atom": -0.227, "structure_is_from": "Alexandria"}, {"formula": "RhAl", "space_group": "Pm-3m", "share_of_atoms": 0.333, "formation_energy_eV_per_atom": -1.167, "structure_is_from": "the Materials Project"}, {"formula": "Rh2Al5", "space_group": "P6_3/mmc", "share_of_atoms": 0.292, "formation_energy_eV_per_atom": -0.797, "structure_is_from": "the Materials Project"}], "energy_above_that_mixture_meV_per_atom": 45}, "structure": {"cell": {"a": 4.255, "c": 2.85}, "sites": [["Fe", "1a", 0, 0, 0], ["Rh", "1c", 0.5, 0.5, 0], ["Al", "2e", 0, 0.5, 0.5]], "relaxed_in": "r²SCAN", "before_relaxation": {"source": "a calculated one from the Open Quantum Materials Database", "space_group": "P4/mmm", "cell": {"a": 4.157, "c": 2.936}, "sites": [["Fe", "1a", 0, 0, 0], ["Rh", "1c", 0.5, 0.5, 0], ["Al", "2e", 0, 0.5, 0.5]]}}, "notes_on_the_results": {"notes": ["Another structure of this formula, one from the Materials Project in space group I4/mmm, lies 14 meV per atom below the crystal. That structure has a formation energy of −0.676 eV per atom and 13.0 Å³ per atom, and is listed with 4 atoms in its primitive cell. On its own mesh of k-points, that structure's gap is zero in r²SCAN."]}, "run_times": {"relaxation_and_ground_state": ["The learned potential PET-OMat, first guess at the structure, which DFT may not use (4 atoms): 10 s on 4 vCPUs (AMD EPYC).", "r²SCAN single point, 13 runs: from 4 s (4 atoms, 160 k-points, spin-polarised) to 27 s (16 atoms, 144 k-points, spin-polarised, light settings) on 4 vCPUs, summing to 2.4 min.", "r²SCAN single point, 4 runs (spin-polarised): from 11 s (8 atoms, 864 k-points) to 43 s (16 atoms, 1,024 k-points) on 16 vCPUs, summing to 1.8 min.", "r²SCAN relaxation, 2 runs (4 atoms): 9 s (648 k-points, 5 steps) and 16 s (784 k-points, spin-polarised, 6 steps) on 4 vCPUs.", "r²SCAN relaxation, 5 runs (spin-polarised): from 11 s (8 atoms, 360 k-points, 6 steps) to 26 s (16 atoms, 216 k-points, 6 steps) on 16 vCPUs (AMD EPYC), summing to 86 s.", "r²SCAN single point, 3 runs (8 atoms, spin-polarised, light settings): from 7 s to 13 s (both of those: 256 k-points) on 4 vCPUs (Intel Xeon), summing to 33 s.", "r²SCAN single point with band energies (8 atoms, 2,048 k-points, bands at 213 k-points, spin-polarised): 15 s on 16 vCPUs (AMD EPYC).", "Together these used 69 vCPU-minutes."]}}